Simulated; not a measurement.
{"formula": "RbK4Br5", "space_group": "I4/mmm", "property": "effective masses", "method": {"name": "r²SCAN+rVV10 without spin–orbit coupling or phonons, as the bare bands' conductivity masses, averaged over each edge's carriers at 300 K", "program": "The DFT code and BoltzTraP2 26.3.1", "known_error": "We have no test on bands as narrow as its holes', whose masses depend strongly on the functional, and whose real carriers often hop as small polarons, while in our tests the electrons' masses of 12 semiconductors were 8% off HSE06's."}, "notes": ["A carrier's mass is the harmonic mean over directions.", "The distance to the next band is the least at one k-point, among the states within 0.1 eV of the edge.", "Spin–orbit coupling splits a degenerate valence top, and can make the holes' density-of-states mass lighter.", "The remaining notes are on the crystal's structure and ground state.", "The gap of a halide in r²SCAN+rVV10 is typically 25 to 35% too narrow, by our tests."], "structure": {"cell": {"a": 4.676, "c": 33.008}, "sites": [["Rb", "2a", 0, 0, 0], ["K", "4e", 0, 0, 0.2009], ["K", "4e", 0, 0, 0.3989], ["Br", "2b", 0, 0, 0.5], ["Br", "4e", 0, 0, 0.1024], ["Br", "4e", 0, 0, 0.2998]], "relaxed_in": "r²SCAN+rVV10", "starting_structure": "a calculated one from the Alexandria database"}, "values": {"electron_mass_mₑ": 0.39, "electron_density_of_states_mass_mₑ": 0.38, "effective_density_of_conduction_states_at_300_K_per_cm3": 5.9e+18, "conduction_bottom_at": "Γ", "distance_to_the_next_conduction_band_eV": 0.58, "hole_mass_mₑ": 3.6, "hole_masses_by_direction_mₑ": {"in the ab plane": 3.2, "along c": 4.9}, "hole_density_of_states_mass_mₑ": 5.8, "effective_density_of_valence_states_at_300_K_per_cm3": 3.5e+20, "valence_top_at": "Γ", "distance_to_the_next_valence_band_eV": 0.0}, "ground_state": {"method": "r²SCAN+rVV10", "program": "dft", "energy_above_hull_meV_per_atom": 5, "magnetic_order": "none"}, "notes_on_the_results": {"notes": ["Three bands meet at the valence top, to within 5 meV."]}, "run_times": {"this_property": ["r²SCAN+rVV10 single point with band energies, 2 runs (10 atoms, 25 k-points): 7 s (bands at 8 k-points) and 13 s (bands at 30 k-points) on 4 vCPUs (Intel Xeon).", "r²SCAN+rVV10 single point with band energies, 4 runs (10 atoms, 25 k-points): from 9 s (bands at 52 k-points) to 26 s (bands at 320 k-points) on 16 vCPUs (Intel Xeon), summing to 58 s.", "BoltzTraP2, band interpolation and Boltzmann transport (10 atoms, 14 bands, 135 irreducible k-points): 23 s on 4 vCPUs (AMD EPYC).", "Together these used 18 vCPU-minutes."]}}